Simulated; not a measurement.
{"formula": "SrCuO2", "space_group": "Cmcm", "property": "Raman spectrum", "method": {"name": "harmonic modes at Γ, from force constants by displacements in r²SCAN", "program": "The DFT code, with our own scripts for the modes and their symmetries", "known_error": "In our tests on 11 magnets with a gap, ten of them with a U, half of 62 measured Raman lines were met within 1.2%, and nine in ten within 3.8%."}, "notes": ["The magnetic order has less symmetry than the atoms, and the modes are averaged over its domains, so any splitting that it causes is left out.", "Scattering by magnons is left out.", "The remaining notes are on the crystal's structure and ground state.", "r²SCAN can choose the wrong magnetic order, or give one to a crystal that really has none."], "caution": "The crystal's structure or ground state is in some doubt; see the notes after the results.", "structure": {"cell": {"a": 3.591, "b": 16.222, "c": 3.913}, "sites": [["Sr", "4c", 0, 0.168, 0.25], ["Cu", "4c", 0, 0.4384, 0.25], ["O", "4c", 0, 0.321, 0.25], ["O", "4c", 0, 0.5553, 0.25]], "relaxed_in": "r²SCAN", "starting_structure": "a calculated one from the Materials Project"}, "values": {"lines_allowed_by_symmetry": 12, "strongest_line_cm-1": null, "strongest_line_percent_of_area": null, "strongest_line_efficiency_1e-9_per_cm_per_sr": null, "total_efficiency_1e-9_per_cm_per_sr": null, "lines": [{"frequency_cm-1": 83, "symmetry": "B1g", "kinetic_energy_and_motion": "Sr 52%, Cu 31%, O 18%"}, {"frequency_cm-1": 186, "symmetry": "Ag", "kinetic_energy_and_motion": "Sr 98%"}, {"frequency_cm-1": 222, "symmetry": "B1g", "kinetic_energy_and_motion": "O 84%, Cu 16%"}, {"frequency_cm-1": 244, "symmetry": "B1g", "kinetic_energy_and_motion": "O 90%"}, {"frequency_cm-1": 257, "symmetry": "Ag", "kinetic_energy_and_motion": "Cu 82%, O 18%"}, {"frequency_cm-1": 308, "symmetry": "B3g", "kinetic_energy_and_motion": "O 79%, Cu 21%"}, {"frequency_cm-1": 533, "symmetry": "Ag", "kinetic_energy_and_motion": "O 99%; stretches Cu–O"}, {"frequency_cm-1": 565, "symmetry": "B3g", "kinetic_energy_and_motion": "O 91%; stretches Cu–O"}, {"frequency_cm-1": 567, "symmetry": "Ag", "kinetic_energy_and_motion": "O 83%, Cu 17%; stretches Cu–O"}], "other_lines_cm-1": [116, 148, 211], "optical_modes_by_where_symmetry_allows_them": {"Raman": "4Ag + 4B1g + 4B3g", "infrared": "3B1u + 3B2u + 3B3u"}}, "measured": ["The measured highest infrared-active phonon that isn't an LO mode is 580 cm⁻¹, at room temperature, by infrared reflectivity, on a single crystal (Popović et al., arXiv:cond-mat/0010221, 2000).", "A measured frequency includes anharmonicity, which a harmonic one leaves out, and a mode that the measurement doesn't see can lie higher."], "ground_state": {"method": "r²SCAN", "program": "dft", "energy_above_hull_meV_per_atom": 0, "magnetic_order": "antiferromagnetic"}, "notes_on_the_results": {"notes": ["Of the 12 lines, 9 are described in full.", "The lines' areas aren't calculated. The DFT code gives a magnet's only in a GGA, and in PBEsol without a U this one has no gap, or almost none.", "A separate calculation of its harmonic spectrum, by frozen waves, found no imaginary mode at its own wavevectors.", "The remaining notes are on the crystal's structure and ground state.", "Without a U, the gap in r²SCAN of a compound with moments on an open d shell can be several times too narrow."]}, "run_times": {"this_property": ["r²SCAN finite-difference Γ-point phonons with their ground state (16 atoms, 120 k-points, spin-polarised): 28 min on 16 vCPUs (AMD EPYC).", "PBEsol single point (16 atoms, 60 k-points, spin-polarised): 9 s on 4 vCPUs (AMD EPYC).", "Together these used 7.5 vCPU-hours."]}}